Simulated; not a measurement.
{"property": "binding of a point defect to a dislocation", "host": "BP", "host_structure": "zinc-blende", "dislocation": "30° Shockley partial", "burgers_vector": "1/6⟨112⟩, 1.85 Å long", "line": "⟨110⟩", "glide_plane": "{111}", "core": "P core", "form": "glide set, with its core atoms paired along the line", "defect": "Ge in place of B", "series": ["Substitutes for B, and its vacancy, at the 30° Shockley partial (P core) in BP, by defect", "Ge in place of B at the dislocations of BP, by dislocation"], "definition": "The defect's energy in the perfect crystal less that at its best place found at the core, each over the same cell without it, so that a positive value means attraction. The defect is defined by the atoms added and removed, and may take any shape. The main value has the Fermi level at the middle of each method's own gap, and on each side the charge that HSE06 makes stable there, among those found. The cores' own bands keep their filling.", "cell": "A periodic cell of 576 atoms, 12.8 Å long along the line, has two straight dislocations of opposite sign, joined by a ribbon of intrinsic stacking fault. Each lies 15 Å from the nearest other, and the cell was strained to cancel its mean stress, except along the line. The two cores are chemically unlike, and can carry opposite charges, which shifts each one's electrostatic potential. One dislocation takes the defect.", "method": "Plane-wave PAW DFT in our DFT code, at 0 K, with no vibrations or spin–orbit coupling. Every run has a cutoff of 330 eV (the middle of its fade, and below the program's default for many elements) and Gaussian smearing of 0.01 eV. r²SCAN relaxed the structures, at its own lattice. The values in HSE06 and a dielectric-dependent r²SCAN hybrid (11.4% exact exchange, which is 1/ε∞ in r²SCAN) are single points on those. Each supercell's energy follows our DFT code's search for lower electronic states, magnetic ones included. The reference is a perfect supercell of 576 atoms with the same length along the line. Forces are under 0.02 eV/Å, at the k-point (¼, ¼, ¼). Charged cells have Kumagai and Oba's correction, with r²SCAN's static permittivity (a mean of 8.8), and the two cells are aligned by the potential at the atoms farthest from the cores. A charge counts only where our own test finds its carriers bound to the defect, and not spread through the cell or along a core. A carrier that only a hybrid's own relaxation would trap is missed.", "search": "At the core the learned potential PET-MAD made 68 relaxations, from unlike sites and from random leaps. At each charge of the main search another learned potential relaxed 48 starts. DFT relaxed 24 structures: the lowest of those and some sites picked for their strain or bonding, and at other charges its own lowest and some with a bond opened. The perfect crystal was searched likewise, with 3 in DFT.", "known_errors": "This kind of calculation missed its small check against measurements. In Si, r²SCAN binds neutral O 44% and neutral B 90% more strongly than measured, and neutral Au 53% more weakly, though measurements average over sites. A weaker check of sites, mostly against images of nitride alloys, passed with 9 of 10: in eight cases in GaN, AlN and diamond (four from one experiment) r²SCAN puts the solute on the observed side of the core, as its size alone would, and in GaN it picks the dislocation that gathers more Al, but not the one that gathers more Mg. Binding energies in other hosts, and the charge levels, are unchecked. In 15 repeats, a cell with 1.8 times the atoms changed r²SCAN's binding by 0.025 eV (3%) on average, and by up to 0.08 eV (20%) for a charged dopant in GaAs. In 5, a longer line changed it by 0.016 eV (1%) on average. In 29 random cases, two searches from different seeds, one twice as wide and neither with exchanges of atoms, gave main values within 0.05 eV in 25. For a vacancy and an interstitial in SiC they differed by 0.6 and 0.7 eV (19 and 66%). In 6 cases the energy at some charge differed by over 0.1 eV, so the other charges and the levels are less sure. On 67 bindings in 14 semiconductors, r²SCAN in VASP differed by 0.024 eV (2%) on average, and at most by 0.18 eV (43%), for Cu in InP. That leaves out five in which VASP ended in another spin state, and those in which it gave no value. In 58 tests of r²SCAN, PBEsol and RPBE on small cells, these settings gave forces within 0.5% of those at 600 eV with the default cores.", "doubts": ["A charged defect's binding here includes the electrostatic potential of a charged line, which depends on the distance to the other core, and in a real crystal on its screening."], "charge": {"at_the_core": 1, "in_the_perfect_crystal": 1}, "binding_energy_eV": {"r²SCAN": 0.55, "HSE06": 0.54, "dielectric-dependent r²SCAN hybrid": 0.54}, "agreement": "All find attraction. They span 0.01 eV, or 2% of their mean size.", "by_charge": {"+1": {"r²SCAN at the core": "4 P at 2.19–2.29 Å, 0.0 μB", "r²SCAN in the perfect crystal": "4 P at 2.21 Å, 0.0 μB", "binding_eV": {"r²SCAN": 0.55, "HSE06": 0.54}}, "0": {"r²SCAN at the core": "4 P at 2.19–2.29 Å, 1.0 μB", "r²SCAN in the perfect crystal": "leaves electrons in a band"}, "−1": {"r²SCAN at the core": "4 P at 2.22–2.37 Å, 0.0 μB", "r²SCAN in the perfect crystal": "leaves electrons in a band"}, "−2": {"r²SCAN at the core": "leaves electrons in a band", "r²SCAN in the perfect crystal": "not calculated"}, "−3": {"r²SCAN at the core": "leaves electrons in a band", "r²SCAN in the perfect crystal": "not calculated"}}, "charge_levels": {"about": "Transitions between the charges that count, in eV above the perfect crystal's valence edge, so with no shallow, hydrogen-like ones. HSE06 has only the charges that r²SCAN makes stable, or nearly so, in or near its gap, at the core or in the crystal. The core's are given only within the window in which the clean core stays neutral, as judged by the clean array's bands and by opening a bond to trap two carriers.", "r²SCAN": {"crystal's_gap": 1.42, "in_the_perfect_crystal": "none found", "window": [0.15, 1.15], "at_the_core": {"+1/−1": 0.85}, "binding_eV_with_the_Fermi_level_at_the_window's_ends": [0.55, 1.16]}, "HSE06": {"crystal's_gap": 1.96, "in_the_perfect_crystal": "none found", "window": [0.16, 1.68], "at_the_core": {"+1/−1": 1.21}, "binding_eV_with_the_Fermi_level_at_the_window's_ends": [0.54, 1.48]}}, "by_place": {"about": "r²SCAN's binding at each unlike place that it relaxed, with the charge +1 there and in the perfect crystal.", "columns": ["x from the core's middle (Å)", "y", "the clean site's volume (% over the crystal's)", "nearest atoms", "binding (eV)"], "rows": [[0.4, 2.5, 7.0, "4 P at 2.19–2.29 Å", 0.55], [0.4, 2.5, 5.9, "4 P at 2.19–2.30 Å", 0.53], [3.3, 2.6, 2.7, "4 P at 2.20–2.25 Å", 0.24], [-1.7, 0.0, 7.5, "4 P at 2.23–2.26 Å", 0.17], [1.5, -0.1, 7.2, "4 P at 2.22–2.26 Å", 0.11], [-6.5, -7.9, 0.0, "4 P at 2.20–2.21 Å", 0.01, "between the dislocations"], [-1.8, 0.0, -0.1, "4 P at 2.18–2.23 Å", -0.37], [0.9, -5.4, -3.3, "4 P at 2.17–2.20 Å", -0.6]]}, "structures_in_r²SCAN": {"about": "Of the main states. Atoms are given in Å from the guest, with z along the line, and at the core y normal to {111}. The crystal's nearest neighbours are 1.96 Å apart. A Löwdin charge depends on its basis, and suits only a comparison of the two places.", "clean_core": {"period_ang": 6.42, "in_6.42_ang_of_line": {"rings_of_3_4_5_or_7_atoms": {"5": 3}, "atoms_without_their_four_usual_neighbours": {"P bonded to 3 B and 1 P": 2}}, "shortest_and_longest_bonds_ang": {"B–P": [1.9, 2.08], "P–P": [2.35, 2.35]}, "least_and_greatest_bond_angle_deg": [92, 123]}, "at_the_core": {"ang_from_the_core's_middle": 2.5, "side": "away from the extra half-plane (stretched)", "clean_site's_Voronoi_volume_percent_over_the_crystal's": 7.0, "clean_site's_neighbours": {"P": 4}, "electron's_potential_energy_at_the_clean_site_over_the_far_atoms'_eV": -0.64, "nearest_atoms": "4 P at 2.19–2.29 Å", "ang_off_its_site": 0.06, "host_atoms_that_moved_over_0.3_bonds": 0, "Lowdin_charge_e": 0.21, "moment_added_to_the_cell_muB": 0.0, "charge_correction_eV": 0.1, "atoms": ["Ge 0.00 0.00 0.00", "P 1.15 -0.68 -1.73", "P 0.02 2.25 -0.09", "P -2.13 -0.66 -0.41", "P 1.14 -0.69 1.86", "B -2.89 0.10 1.25", "B 1.29 -2.60 -1.29", "B 0.02 0.03 3.22", "B -0.94 2.76 1.50", "B 0.01 0.04 -3.30", "B 2.95 0.09 -1.52", "B 1.93 2.75 0.00", "B -0.94 2.75 -1.77", "B 2.95 0.08 1.74", "B -2.13 -2.60 -0.73", "P -1.92 -0.58 2.85"]}, "in_the_perfect_crystal": {"nearest_atoms": "4 P at 2.21 Å", "ang_off_its_site": 0.0, "host_atoms_that_moved_over_0.3_bonds": 0, "Lowdin_charge_e": 0.22, "moment_added_to_the_cell_muB": 0.0, "charge_correction_eV": 0.1, "atoms": ["Ge 0.00 0.00 0.00", "P 1.04 -0.74 -1.80", "P 1.04 -0.74 1.80", "P -2.08 -0.74 0.00", "P 0.00 2.21 0.00", "B 0.00 0.00 -3.26", "B 0.00 0.00 3.26", "B -2.83 0.00 1.64", "B -2.83 0.00 -1.64", "B -0.94 2.67 1.64", "B -0.94 2.67 -1.64", "B -1.88 -2.67 0.00", "B 1.89 2.67 0.00", "B 2.84 0.00 -1.63", "B 2.84 0.00 1.63", "B 0.94 -2.67 -1.63", "B 0.94 -2.67 1.63"]}}, "run_times": ["r²SCAN relaxation of the host alone in the dipole's cell, with a search for lower electronic states, in our DFT code (576 atoms): 23 s on one H100.", "a search of a defect's sites and shapes, with the learned potential PET-MAD, 2 runs (576 atoms): 227 to 420 s each on 16 vCPUs (AMD EPYC 9755).", "r²SCAN relaxation of the defect in the dipole's cell, with a search for lower electronic states, in our DFT code, 24 runs (576 atoms): 19 to 68 s each on one H100.", "relaxations with a learned potential, and not DFT, 8 runs (576 atoms): 4 to 17 s each on one shared H100.", "r²SCAN relaxation of the host after the guest has left, in the dipole's cell, with a search for lower electronic states, in our DFT code, 2 runs (576 atoms): 19 to 22 s each on one H100.", "HSE06 single point of the defect in the dipole's cell, with a search for lower electronic states, in our DFT code, 2 runs (576 atoms): 33 to 34 s each on one H100.", "HSE06 single point of the host alone in the dipole's cell, with a search for lower electronic states, in our DFT code (576 atoms): 33 s on one H100.", "r²SCAN relaxation of carriers that the clean core traps, in the dipole's cell, with a search for lower electronic states, in our DFT code, 2 runs (576 atoms): 20 to 26 s each on one H100.", "HSE06 single point of carriers that the clean core traps, in the dipole's cell, with a search for lower electronic states, in our DFT code (576 atoms): 36 s on one H100.", "dielectric-dependent r²SCAN hybrid single point of the defect in the dipole's cell, with a search for lower electronic states, in our DFT code (576 atoms): 41 s on one H100.", "dielectric-dependent r²SCAN hybrid single point of the host alone in the dipole's cell, with a search for lower electronic states, in our DFT code (576 atoms): 44 s on one H100.", "r²SCAN relaxation of the host alone in the perfect supercell, with a search for lower electronic states, in our DFT code (576 atoms): 20 s on one H100.", "r²SCAN relaxation of the defect in the perfect supercell, with a search for lower electronic states, in our DFT code, 3 runs (576 atoms): 19 to 36 s each on one H100.", "HSE06 single point of the defect in the perfect supercell, with a search for lower electronic states, in our DFT code (576 atoms): 33 s on one H100.", "HSE06 single point of the host alone in the perfect supercell, with a search for lower electronic states, in our DFT code (576 atoms): 32 s on one H100.", "dielectric-dependent r²SCAN hybrid single point of the defect in the perfect supercell, with a search for lower electronic states, in our DFT code (576 atoms): 42 s on one H100.", "dielectric-dependent r²SCAN hybrid single point of the host alone in the perfect supercell, with a search for lower electronic states, in our DFT code (576 atoms): 41 s on one H100."]}